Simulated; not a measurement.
{"formula": "CaMo2O4", "space_group": "Cmcm", "property": "electric field gradients and quadrupole couplings", "method": {"name": "r²SCAN+U (U = 2.7 eV on Mo)", "program": "dft", "known_error": "In our tests on 74 crystals, none a known magnet or with a U, 83 quadrupole couplings lay typically 10% from the measured ones, but small ones can be far off, and in four salts with nearly degenerate d orbitals Fe's Mössbauer splittings were mostly 1.6 to 3 times too large."}, "notes": ["The gradients are for atoms at rest. Vzz is the tensor's principal value of largest size. A coupling is the size of eQVzz/h, for the isotope's tabulated quadrupole moment Q (Stone, IAEA, INDC(NDS)-0833, 2021). A site's number counts its element's sites in the structure's order.", "The gradients are those of the magnetic state, whose order, uneven filling of the orbitals or slight distortion can give a site a gradient or an asymmetry that the structure's symmetry forbids. Where it makes a site's atoms differ, the largest is given. An NQR line leaves out the hyperfine field of that order, which would split it.", "The remaining notes are on the crystal's structure and ground state.", "The gap in r²SCAN+U may be too narrow, but a U on Mo or W can also open a gap in a crystal that is really a metal.", "r²SCAN+U can choose the wrong magnetic order, or give one to a crystal that really has none."], "caution": "The crystal's structure or ground state is in some doubt; see the notes after the results.", "values": {"sites": {"Ca": {"Vzz_1e21_V_per_m2": 4.19, "asymmetry": 0.29, "isotope": "43Ca", "quadrupole_coupling_size_MHz": 4.14, "highest_NQR_line_MHz": 0.879}, "Mo": {"Vzz_1e21_V_per_m2": -8.62, "asymmetry": 0.12, "isotope": "95Mo", "quadrupole_coupling_size_MHz": 4.58, "highest_NQR_line_MHz": 1.37}, "O1": {"Vzz_1e21_V_per_m2": -6.85, "asymmetry": 0.02, "Vzz_axis": "at 89° to its shortest bond (to Mo)", "isotope": "17O", "quadrupole_coupling_size_MHz": 4.24, "highest_NQR_line_MHz": 1.27}, "O2": {"Vzz_1e21_V_per_m2": 5.32, "asymmetry": 0.67, "Vzz_axis": "along c", "isotope": "17O", "quadrupole_coupling_size_MHz": 3.3, "highest_NQR_line_MHz": 0.921}, "O3": {"Vzz_1e21_V_per_m2": -3.07, "asymmetry": 0.3, "Vzz_axis": "at 73° to its shortest bond (to Mo)", "isotope": "17O", "quadrupole_coupling_size_MHz": 1.9, "highest_NQR_line_MHz": 0.56}}}, "structure": {"cell": {"a": 3.128, "b": 10.342, "c": 10.38}, "sites": [["Ca", "4c", 0, 0.1157, 0.25], ["Mo", "8f", 0, 0.3685, 0.0698], ["O", "4a", 0, 0, 0], ["O", "4c", 0, 0.457, 0.25], ["O", "8f", 0, 0.2673, 0.6121]], "relaxed_in": "r²SCAN+U (U = 2.7 eV on Mo)", "starting_structure": "a calculated one from the Materials Project"}, "ground_state": {"method": "r²SCAN+U", "program": "dft", "energy_above_hull_meV_per_atom": 31, "magnetic_order": "antiferromagnetic"}, "notes_on_the_results": {"notes": ["By Löwdin's projections, O1's p orbital along the axis of Vzz holds 1.80 electrons, and the two across it 1.64 each on average; O2's p orbital along the axis of Vzz holds 1.60 electrons, and the two across it 1.73 each on average; O3's p orbital along the axis of Vzz holds 1.72 electrons, and the two across it 1.66 each on average. These counts move charge from anions to cations, so they compare only between sites with like neighbours, and to about 0.03 electron. In our tests an imbalance of under 0.2 electron followed the gradient poorly.", "The remaining notes are on the crystal's structure and ground state.", "The crystal lies 31 meV per atom above another structure of this formula, one from the Materials Project in space group Pnma.", "In its magnetic order, a distortion strains the crystal by up to 0.3% and shifts atoms by up to 0.02 Å, which is averaged out in the structure that is given.", "A U works against bonds between atoms of Mo or W, and favours moments in their place. In this crystal, atoms of Mo or W have moments, and their polyhedra share edges or faces. Not all such neighbours really bond. But if these do, their moments, their couplings and the gap may be false, and a form with shorter bonds may be more stable. An oxide may also seem much more stable than it is: of 36 with such moments, the U lowered the energy above the hull in 28, and by over 100 meV per atom in 11."]}, "run_times": {"this_property": ["r²SCAN+U single point with electric field gradients (28 atoms, 126 k-points, spin-polarised): 31 s on 16 vCPUs (AMD EPYC).", "r²SCAN+U single point (28 atoms, 126 k-points, spin-polarised): 35 s on 16 vCPUs (AMD EPYC).", "Together these used 18 vCPU-minutes."]}}